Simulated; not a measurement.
{"formula": "Sr3SbAs2", "space_group": "P-62m", "property": "electric field gradients and quadrupole couplings", "method": {"name": "r²SCAN+rVV10", "program": "dft", "known_error": "In our tests on 74 crystals, 83 quadrupole couplings of various elements lay typically 10% from the measured ones, and within 25% four times in five, though small ones can be far off."}, "notes": ["The gradients are for atoms at rest. Vzz is the tensor's principal value of largest size. A coupling is the size of eQVzz/h, for the isotope's tabulated quadrupole moment Q (Stone, IAEA, INDC(NDS)-0833, 2021). A site's number counts its element's sites in the structure's order.", "Spin–orbit coupling is left out, which can move the gradients at and beside Sb. In our tests it moved some heavy elements' by next to nothing, and Bi's in Bi₂Se₃ by over half."], "caution": "The crystal's structure or ground state is in some doubt; see the notes after the results.", "values": {"sites": {"Sr1": {"Vzz_1e21_V_per_m2": 1.16, "asymmetry": 0.45, "isotope": "87Sr", "quadrupole_coupling_size_MHz": 8.59, "highest_NQR_line_MHz": 1.41}, "Sr2": {"Vzz_1e21_V_per_m2": -2.37, "asymmetry": 0.49, "isotope": "87Sr", "quadrupole_coupling_size_MHz": 17.5, "highest_NQR_line_MHz": 2.86}, "Sb": {"Vzz_1e21_V_per_m2": 43.9, "asymmetry": 0.0, "isotope": "121Sb", "quadrupole_coupling_size_MHz": 576, "highest_NQR_line_MHz": 173}, "As": {"Vzz_1e21_V_per_m2": 34.1, "asymmetry": 0.0, "Vzz_axis": "along c (towards a neighbouring As)", "isotope": "75As", "quadrupole_coupling_size_MHz": 256, "highest_NQR_line_MHz": 128}}}, "structure": {"cell": {"a": 8.464, "c": 6.338}, "sites": [["Sr", "3f", 0.33, 0, 0], ["Sr", "3g", 0.6367, 0, 0.5], ["Sb", "2e", 0, 0, 0.2763], ["As", "4h", "1/3", "2/3", 0.2057]], "relaxed_in": "r²SCAN+rVV10", "starting_structure": "a calculated one from the Open Quantum Materials Database"}, "ground_state": {"method": "r²SCAN+rVV10", "program": "dft", "energy_above_hull_meV_per_atom": 21, "magnetic_order": "none"}, "notes_on_the_results": {"notes": ["By Löwdin's projections, As's p orbital along the axis of Vzz holds 0.92 electrons, and the two across it 1.47 each on average. These counts move charge from anions to cations, so they compare only between sites with like neighbours, and to about 0.03 electron. In our tests such counts followed large changes of a gradient, but not always those of about 10%.", "The remaining notes are on the crystal's structure and ground state.", "In r²SCAN+rVV10, a gap as narrow as this crystal's is often half the real one, or less."]}, "run_times": {"this_property": ["r²SCAN+rVV10 single point with electric field gradients, 2 runs (12 atoms): 12 s (288 k-points) and 22 s (640 k-points) on 16 vCPUs (AMD EPYC).", "r²SCAN+rVV10 single point (12 atoms, 288 k-points): 21 s on 16 vCPUs (AMD EPYC).", "Together these used 15 vCPU-minutes."]}}